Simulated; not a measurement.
{"formula": "GaV4Se8", "space_group": "F-43m", "property": "relaxed structure and ground state", "method": {"name": "LDA", "program": "dft", "in_general": "The crystal is relaxed with density functional theory in a plane-wave PAW code, using LDA, the local density approximation, with spin. DFT starts from a learned potential's guess (PET-MAD or PET-OMat) where that lies near the starting structure, and from the starting structure too where the guess goes far. A few collinear magnetic orders are tried wherever a moment survives, and the relaxation keeps the starting symmetry unless such an order lowers it. All this is at 0 K, for perfectly ordered crystals, without zero-point energy, spin–orbit coupling, a Hubbard U or long-range dispersion forces.", "caveats": ["Its PAW files were made for PBE, and in tests two programs' LDA formation energies typically differed by 0.01 eV per atom, and by 0.02 in oxides."]}, "structure": {"cell": {"a": 9.894}, "sites": [["Ga", "4a", 0, 0, 0], ["V", "16e", 0.398, 0.398, 0.398], ["Se", "16e", 0.1384, 0.1384, 0.1384], ["Se", "16e", 0.6332, 0.6332, 0.6332]], "relaxed_in": "LDA", "starting_structure": "a measured one from the Crystallography Open Database", "before_relaxation": {"space_group": "F-43m", "cell": {"a": 10.135}, "sites": [["Ga", "4a", 0, 0, 0], ["V", "16e", 0.3966, 0.3966, 0.3966], ["Se", "16e", 0.1363, 0.1363, 0.1363], ["Se", "16e", 0.6322, 0.6322, 0.6322]]}}, "values": {"volume_Å3_per_atom": 18.63, "density_g_per_cm3": 6.21, "formation_energy_eV_per_atom": -0.755, "band_gap_eV": 0.0, "magnetic_order": "none"}, "measured": ["Measured at an unlisted temperature: a = 10.135 Å (Haeuseler et al., International Journal of Inorganic Materials 3, 409, 2001; COD 1526225). The relaxed volume is 7.0% smaller. In the measured cell, the relaxed fractional coordinates put every atom within 0.04 Å of its measured place."], "notes_on_the_results": {"notes": ["Relaxed GaV₄Se₈: space group F-43m, 13 atoms in the primitive cell, 18.63 Å³ per atom, 6.21 g/cm³", "Neighbours: Ga has 4 Se at 2.37 Å [GaSe₄ tetrahedron]. V has 6 Se (3 at 2.37 and 3 at 2.62 Å) and 3 V at 2.85 Å [VSe₆ octahedron, uneven bonds, angles 73 to 104°]. Se1 has 1 Ga at 2.37 Å and 3 V at 2.62 Å. Se2 has 3 V at 2.37 Å.", "Formation energy: −0.755 eV per atom, from α-Ga (space group Cmce), bcc V (space group Im-3m) and trigonal Se (space group P3_121).", "Magnetism: no moments. Weak ones appear on a coarse mesh of k-points, but not on the finest.", "Band gap (LDA): none, so it is a metal. The density of states at the Fermi level, averaged over about 0.1 eV, is 0.75 per eV per atom."]}, "run_times": {"this_calculation": ["LDA single point, 12 runs: from 8 s (13 atoms, 5×5×5 k-mesh, light settings) to 48 s (13 atoms, 7×7×7 k-mesh, spin-polarised) on 4 vCPUs (AMD EPYC), summing to 4.8 min.", "LDA single point (26 atoms, 64 k-points, spin-polarised, light settings): 12 s on 16 vCPUs (AMD EPYC).", "LDA relaxation, 2 runs (13 atoms, 6×6×6 k-mesh, spin-polarised, 5 steps): 15 to 16 s each on 16 vCPUs (AMD EPYC).", "LDA single point with band energies (13 atoms, 6×6×6 k-mesh, bands at 45 k-points): 22 s on 4 vCPUs (AMD EPYC).", "Together these used 32 vCPU-minutes."]}}